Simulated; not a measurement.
{"formula": "BaPt2Ga4", "space_group": "Immm", "property": "phonon-limited electrical resistivity", "method": {"name": "Harmonic phonons and their coupling to the electrons by linear response in r²SCAN, without spin–orbit coupling, and then the Boltzmann equation, whose result our own script scales to the converged plasma energy", "program": "dft", "known_error": "In our tests it gave 0.35 to 1.6 times the measured resistivities of 37 compounds, and typically 0.85 times."}, "notes": ["The mesh of phonons stands for a supercell 11 Å wide. The electrons' smearing of 0.4 eV, with which the phonons were calculated, can hide a weak charge-density wave. For the sums over the Fermi surface, the phonons and their coupling were interpolated onto a much denser mesh.", "The resistivity that is given without an axis is the inverse of the conductivity's mean over directions, the mean free path is a mean too, and the plasma energy a root mean square.", "Spin–orbit coupling is left out, which may matter with Pt.", "In our tests on 20 superconductors, λ in r²SCAN was typically 1.5 times the value inferred from experiment."], "caution": "Some of these results are doubtful; see the notes after them.", "values": {"resistivity_300K_microohm_cm": 17, "resistivity_by_axis_300K_microohm_cm": {"a": 11, "b": 22, "c": 28}, "resistivity_rise_300K_percent_per_K": 0.35, "resistivity_77K_microohm_cm": 3.2, "resistivity_of_8nm_wire_along_best_of_three_axes_300K_microohm_cm": 19, "current_weighted_mean_free_path_300K_nm": 9.6, "drude_lifetime_300K_fs": 11, "electronic_thermal_conductivity_by_wiedemann_franz_300K_W_per_m_K": 42, "plasma_energy_eV": 5.1, "plasma_energy_by_axis_eV": {"a": 6.5, "b": 4.6, "c": 4.0}, "root_mean_square_fermi_speed_1e6_m_per_s": 0.76, "states_of_both_spins_at_fermi_level_per_eV_per_atom": 0.33, "electron_phonon_coupling_lambda": 0.39, "transport_electron_phonon_coupling": 0.39, "phonon_energy_below_which_half_of_the_transport_coupling_lies_meV": 12, "phonon_energy_below_which_half_of_the_resistivity_at_77K_lies_meV": 9.4}, "structure": {"cell": {"a": 4.44, "b": 6.908, "c": 8.781}, "sites": [["Ba", "2a", 0, 0, 0], ["Pt", "4j", 0.5, 0, 0.3245], ["Ga", "8l", 0, 0.1977, 0.3521]], "relaxed_in": "r²SCAN", "starting_structure": "a calculated one from the Alexandria database"}, "ground_state": {"method": "r²SCAN", "program": "dft", "energy_above_hull_meV_per_atom": 15, "magnetic_order": "none"}, "notes_on_the_results": {"notes": ["In μΩ cm, the resistivity is 1207 times the transport coupling, λ_tr, over the square of the plasma energy in eV, times 0.97 for how fully 300 K excites the phonons, and times 0.99 for the rest: the current favours the states that scatter least, and the bands change within kT of the Fermi level. The rise with temperature and the value at 77 K are by Ziman's formula, which at 77 K lay 10 to 80% above the full Boltzmann equation in our tests.", "The wire is a square one along a, the best of three directions at right angles, whose walls scatter every electron diffusely. Wires in other directions may differ: in our two tests on cubic metals, they gave up to 7% more in NiAl, and about twice as much in ReO₃.", "The mean free path isn't scaled to the converged plasma energy, and its convergence with the mesh for the Fermi surface wasn't checked. With an eighth of the points on the mesh for the Fermi surface, the resistivity comes out within 1%, and the wire's differs by under 1%. The full mesh's density of states is within 3% of the converged one. The phonons' own mesh wasn't refined. At q = (0, 0.5, 0.5) and q = (0.5, 0.5, 0) in the reciprocal axes of the cell that is given, where a distortion would double the primitive cell, the phonons are merely interpolated, so an instability there could be missed.", "The remaining notes are on the crystal's structure and ground state.", "The crystal lies 15 meV per atom above another structure of this formula, one built by analogy with a form of NdPt₂Ga₄, in space group Pnma."]}, "run_times": {"this_property": ["r²SCAN single point, 2 runs (7 atoms): 6 s (72 k-points) and 21 s (720 k-points) on 4 vCPUs (Intel Xeon).", "r²SCAN relaxation (7 atoms, 288 k-points, 2 steps): 20 s on 16 vCPUs (Intel Xeon).", "r²SCAN DFPT electron–phonon coupling with its ground state, Boltzmann resistivity and Eliashberg equations (7 atoms, 432 k-points, 16-point q-mesh, 8,192-point fine k- and q-mesh): 46 min on 60 vCPUs (AMD EPYC).", "Together these used 46 vCPU-hours."]}}